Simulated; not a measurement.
{"formula": "SmMgPd", "space_group": "P-62m", "property": "electron–phonon coupling and superconductivity", "method": {"name": "Harmonic phonons and their coupling to the electrons by linear response in r²SCAN, without spin–orbit coupling, and then the isotropic Eliashberg equations, with an assumed μ* of 0.13, the conventional value (arXiv:cond-mat/9604124), which we take at the phonons' root mean square energy", "program": "our DFT code", "known_error": "In our tests on 39 superconductors it gave 0.3 to 5.5 times the measured transition temperature, and typically 1.3 times, on 20 its λ was typically 1.5 times the value inferred from experiment, and a few metals that hardly superconduct, or don't, got transitions of up to 12 K, but no crystal in those tests has 4f moments."}, "notes": ["The mesh of phonons stands for a supercell 12 Å wide. The electrons' smearing of 0.4 eV, with which the phonons were calculated, can hide a weak charge-density wave. For the sums over the Fermi surface, the phonons and their coupling were interpolated onto a much denser mesh.", "Spin fluctuations are left out, and if they are strong here they would lower the transition, or remove it. The 4f moments of Sm, which would break the pairs and could remove any transition, are left out.", "Our own script gets the gap at 0 K, which is Δ and not 2Δ, from the isotropic transition by Mitrović's fit, the coherence length from that gap, and the penetration depth from λ and the plasma energy, as means over directions for a crystal without defects.", "The remaining notes are on the crystal's structure and ground state.", "Sm is calculated as trivalent, with its 4f electrons held in the core, so their moment and levels are left out. Its PAW file is pslibrary's, regenerated with an added f projector that was set by agreement with VASP."], "values": {"electron_phonon_coupling_lambda": 0.56, "lambda_by_the_element_that_moves": {"Sm": 0.27, "Mg": 0.06, "Pd": 0.23}, "three_lowest_branches_share_of_lambda_percent": 28, "most_strongly_coupled_share_of_the_zone_that_gives_half_of_lambda_percent": 43, "superconducting_temperature_without_4f_moments_K": 1.2, "superconducting_temperature_at_other_mu_star_without_4f_moments_K": {"0.10": 1.9, "0.16": 0.73}, "superconducting_temperature_anisotropic_without_4f_moments_K": 1.3, "superconducting_temperature_by_mcmillans_formula_without_4f_moments_K": 1.4, "superconducting_temperature_by_allen_and_dynes_formula_without_4f_moments_K": 1.4, "superconducting_gap_without_4f_moments_meV": 0.19, "gap_spread_without_4f_moments_percent": 32, "london_penetration_depth_without_4f_moments_nm": 75, "coherence_length_without_4f_moments_nm": 240, "sommerfeld_coefficient_with_phonon_enhancement_mJ_per_K2_per_mol_of_formula_units": 8.7, "states_of_both_spins_at_fermi_level_per_eV_per_atom": 0.78, "plasma_energy_eV": 3.3, "root_mean_square_fermi_speed_1e6_m_per_s": 0.34, "coupling_weighted_logarithmic_mean_phonon_energy_meV": 9.5, "coupling_weighted_root_mean_square_phonon_energy_meV": 12, "lambda_times_mean_square_phonon_energy_meV2": 85, "phonon_energy_below_which_half_of_lambda_lies_meV": 9.8, "highest_phonon_energy_meV": 34}, "structure": {"cell": {"a": 7.595, "c": 4.025}, "sites": [["Sm", "3f", 0.4153, 0, 0], ["Mg", "3g", 0.7604, 0, 0.5], ["Pd", "1a", 0, 0, 0], ["Pd", "2d", "1/3", "2/3", 0.5]], "relaxed_in": "r²SCAN", "starting_structure": "a calculated one from the Materials Project"}, "ground_state": {"method": "r²SCAN", "program": "our DFT code", "energy_above_hull_meV_per_atom": 0, "magnetic_order_without_4f_moments": "none"}, "notes_on_the_results": {"notes": ["The anisotropic transition temperature is from equations that let the gap vary over the Fermi surface, and follow the density of states away from the Fermi level. At a quarter of that temperature, the middle 90% of the states at the Fermi level have gaps of 0.16 to 0.22 meV, a spread of 32% of their mean.", "With an eighth of the points on the mesh for the Fermi surface, λ comes out within 1%, and the transition within 0.1 K. The density of states on the mesh for the Fermi surface is 3% below the converged one, so λ is probably about as much too low. The figure that is given for the states at the Fermi level is the converged one, and not the mesh's. The phonons' own mesh wasn't refined. At q = (0, 0, 0.5) and q = (0.5, 0, 0.5) in the reciprocal axes of the cell that is given, where a distortion would double the primitive cell, the phonons are merely interpolated, so an instability there could be missed."]}, "run_times": {"this_property": ["Our DFT code, r²SCAN single point, 2 runs (9 atoms): 8 s (54 k-points) and 26 s (588 k-points) on 4 vCPUs (Intel Xeon).", "Our DFT code, r²SCAN relaxation (9 atoms, 225 k-points, 2 steps): 14 s on 4 vCPUs (Intel Xeon).", "Our DFT code, r²SCAN DFPT electron–phonon coupling with its ground state, Boltzmann resistivity and Eliashberg equations (9 atoms, 324 k-points, 12-point q-mesh, 6,144-point fine k- and q-mesh): 7.3 min on 60 vCPUs (Intel Xeon).", "Together these used 7.4 vCPU-hours."]}}